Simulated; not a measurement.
{"formula": "BaCaSn2O6", "space_group": "Pmn2_1", "property": "surface energy and band edges", "of": {"face": "(0 0 1)", "terminations": ["2 O, with O at 1.11 Å beneath it as cut", "2 O, with O at 0.65 Å beneath it as cut"]}, "method": {"name": "r²SCAN on a slab", "program": "dft"}, "notes": ["The slab's two sides differ, so its energy and stress are their means, and any pair of numbers is in the order of the terminations.", "The slab is bare and stoichiometric. A learned potential (PET-OMat) chose its cut.", "The values leave out spin–orbit coupling.", "The remaining notes are on the crystal's structure and ground state.", "The gap of an oxide of Zn, Cd, In or tetravalent Sn in r²SCAN is often half the real one."], "caution": "Some of these results are doubtful; see the notes after them.", "values": {"mean_surface_energy_J_per_m2": null, "ionisation_energy_eV": null, "electron_affinity_eV": null}, "structure": {"cell": {"a": 8.077, "b": 5.786, "c": 5.717}, "sites": [["Ba", "2a", 0, 0.2429, 0], ["Ca", "2a", 0, 0.702, 0.4816], ["Sn", "4b", 0.2489, 0.7552, 0.998], ["O", "2a", 0, 0.2803, 0.5459], ["O", "2a", 0, 0.7591, 0.9039], ["O", "4b", 0.2039, 0.9614, 0.2895], ["O", "4b", 0.2177, 0.4923, 0.2402]], "relaxed_in": "r²SCAN", "starting_structure": "a calculated one from the Open Quantum Materials Database", "slab": {"atoms": 60, "thickness_A": 17.2, "surface_cell": {"a": 5.79, "b": 8.08, "gamma": 90.0}}}, "ground_state": {"method": "r²SCAN", "program": "dft", "energy_above_hull_meV_per_atom": 46, "magnetic_order": "none"}, "notes_on_the_results": {"notes": ["As cut, the slab has an electric field inside, from a polar cut or from charge that passes between its sides, and it wasn't relaxed. Another termination of this face needn't have one. Such a field tilts a slab's levels, and makes its energy depend on its thickness. So its figures are unreliable, and none is given as a value.", "The cut breaks 12.8 Ba–O (2.61 to 3.13 Å), 8.6 Sn–O (2.07 to 2.08 Å) and 6.4 Ca–O (2.44 to 2.54 Å) bonds per nm², for the two new faces together."], "on_the_method": {"known_error": "None applies, since it gives no value."}}, "run_times": {"this_property": ["The learned potential PET-OMat, first guess at the structure, which DFT may not use (20 atoms): 15 s on 4 vCPUs (AMD EPYC).", "The learned potential PET-OMat, screening and relaxations of candidate slabs, 4 runs (at most 128 atoms): from 2.0 min (1 face) to 9.6 min (12 faces) on 16 vCPUs (AMD EPYC), summing to 17 min.", "r²SCAN relaxation in a fixed cell, 4 runs (cell with vacuum): from 15 s (40 atoms, 9 k-points, 6 steps) to 79 s (60 atoms, 9 k-points, 5 steps) on 16 vCPUs, summing to 2.6 min.", "r²SCAN single point, 6 runs: from 16 s (20 atoms, 60 k-points) to 1.7 min (40 atoms, 6 k-points, cell with vacuum) on 4 vCPUs (Intel Xeon), summing to 4.0 min.", "r²SCAN single point, 12 runs: from 9 s (40 atoms, 9 k-points, cell with vacuum) to 5.5 min (100 atoms, 49 k-points, cell with vacuum) on 16 vCPUs, summing to 16 min.", "r²SCAN single point with band energies, 2 runs (60 atoms, cell with vacuum): 48 s (12 k-points, bands at 22 k-points) and 2.3 min (16 k-points, bands at 38 k-points) on 16 vCPUs.", "r²SCAN single point with band energies, 2 runs (20 atoms, bands at 1 k-point): 21 s (32 k-points) and 23 s (36 k-points) on 4 vCPUs (Intel Xeon).", "HSE06 single point with band energies (20 atoms, 32 k-points, bands at 1 k-point): 47 s on 16 vCPUs (AMD EPYC).", "HSE06 single point, 2 runs (40 atoms, cell with vacuum): 1.9 min (6 k-points) and 3.2 min (9 k-points) on 16 vCPUs (Intel Xeon).", "Together these used 12 vCPU-hours.", "These runs were for 5 cuts of its faces together."]}}